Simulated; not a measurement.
{"formula": "C14H14N2O3", "space_group": "P-1", "property": "spin–orbit splittings at the band edges", "method": {"name": "r²SCAN with spin–orbit coupling", "program": "dft", "known_error": "In our tests on 11 semiconductors with no atom heavier than tellurium, r²SCAN's split-off energies were typically 5% under the measured ones (in Carrier and Wei, arXiv:cond-mat/0403409), while its gaps are usually too narrow, and its spin splittings have had only one test against measurement (Sakano et al., arXiv:1205.3005)."}, "notes": ["The bands, and so the gap, were made self-consistent with spin–orbit coupling, with no atom moved.", "The crystal has an inversion, which with time reversal keeps every level twofold, so no band's spins are split.", "Coordinates of k are in the reciprocal axes of the conventional cell.", "The remaining notes are on the crystal's structure and ground state.", "In a crystal of molecules, the gap in r²SCAN+rVV10 was typically 35 to 45% narrower than by G₀W₀ in our tests."], "values": {"r²SCAN_gap_without_the_coupling_eV": 2.42, "r²SCAN_gap_with_the_coupling_eV": 2.42, "valence_top_at": "near k = (0.17, 0.12, −0.42)", "conduction_bottom_at": "zone-boundary point k = (0, 0.5, 0.5)", "valence_spin_splitting_meV": 0, "valence_spin_splitting_coefficient_α_eV_Å": 0, "conduction_spin_splitting_meV": 0, "conduction_spin_splitting_coefficient_α_eV_Å": 0}, "structure": {"cell": {"a": 6.948, "b": 7.369, "c": 12.016, "alpha": 85.42, "beta": 82.29, "gamma": 68.67}, "sites": [["C", "2i", 0.139, 0.1561, 0.0147], ["C", "2i", 0.199, 0.988, 0.1965], ["C", "2i", 0.2185, 0.3222, 0.1597], ["C", "2i", 0.2248, 0.5369, 0.4472], ["C", "2i", 0.2343, 0.9891, 0.3135], ["C", "2i", 0.2352, 0.8377, 0.3855], ["C", "2i", 0.2519, 0.6347, 0.5434], ["C", "2i", 0.2597, 0.8167, 0.5056], ["C", "2i", 0.2675, 0.5713, 0.6543], ["C", "2i", 0.2743, 0.2347, 0.9303], ["C", "2i", 0.2852, 0.9406, 0.5788], ["C", "2i", 0.2912, 0.6955, 0.7286], ["C", "2i", 0.3008, 0.8767, 0.6907], ["C", "2i", 0.3558, 0.3882, 0.069], ["H", "2i", -0.0238, 0.2525, 0.0149], ["H", "2i", 0.0632, 0.4363, 0.1693], ["H", "2i", 0.1535, 0.0114, 0.9921], ["H", "2i", 0.1912, 0.6551, 0.2774], ["H", "2i", 0.2111, 0.2623, 0.8496], ["H", "2i", 0.249, 0.1138, 0.3479], ["H", "2i", 0.2623, 0.429, 0.6815], ["H", "2i", 0.2834, 0.3011, 0.2393], ["H", "2i", 0.2902, 0.0826, 0.5505], ["H", "2i", 0.3017, 0.6497, 0.8163], ["H", "2i", 0.3196, 0.9705, 0.7503], ["H", "2i", 0.3599, 0.5281, 0.0895], ["H", "2i", 0.4341, 0.1285, 0.9194], ["H", "2i", 0.5151, 0.2795, 0.0618], ["O", "2i", 0.1697, 0.8481, 0.1586], ["O", "2i", 0.2174, 0.3746, 0.4432], ["O", "2i", 0.278, 0.4144, 0.9631], ["N", "2i", 0.2008, 0.1435, 0.1271], ["N", "2i", 0.2114, 0.6694, 0.3579]], "relaxed_in": "r²SCAN+rVV10", "starting_structure": "a measured one from the Crystallography Open Database"}, "ground_state": {"method": "r²SCAN+rVV10", "program": "dft", "energy_above_hull_meV_per_atom": 192, "magnetic_order": "none"}, "notes_on_the_results": {"notes": ["Without the coupling, neither edge is a threefold level that lies clear of the other bands, so no split-off energy is given.", "The remaining notes are on the crystal's structure and ground state.", "Its volume ends 9% smaller than in the measured structure from which it began. The calculation leaves out thermal and zero-point expansion."]}, "run_times": {"this_property": ["r²SCAN single point, 2 runs (66 atoms): 12 s (18 k-points) and 18 s (80 k-points) on 16 vCPUs.", "r²SCAN single point with band energies, 3 runs (66 atoms, 18 k-points): from 16 s (bands at 45 k-points) to 38 s (bands at 88 k-points) on 16 vCPUs (Intel Xeon), summing to 87 s.", "r²SCAN+SOC single point with band energies (66 atoms, 18 k-points, with a search for the band edges over many further k-points): 30 s on 16 vCPUs (Intel Xeon).", "Together these used 39 vCPU-minutes."]}}